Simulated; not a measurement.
{"formula": "Rb2AgRhCl6", "space_group": "Fm-3m", "property": "band gap", "method": {"name": "HSE06, without phonons or spin–orbit coupling, but for the values that name the coupling", "program": "dft", "known_error": "In our tests on 13 compounds of Ru, Rh or Os without moments, to which it gave under 2.3 eV, HSE06's gap was always wider than the measured one, by 0.35 eV on average."}, "structure": {"cell": {"a": 9.968}, "sites": [["Rb", "8c", 0.25, 0.25, 0.25], ["Ag", "4a", 0, 0, 0], ["Rh", "4b", 0.5, 0.5, 0.5], ["Cl", "24e", 0.2632, 0, 0]], "relaxed_in": "r²SCAN+rVV10", "starting_structure": "a calculated one from the Open Quantum Materials Database"}, "values": {"band_gap_eV": 2.28, "gap_type": "indirect, but nearly direct", "valence_top_at": "L", "conduction_bottom_at": "X", "least_direct_gap_eV": 2.3, "least_direct_gap_at": "X", "band_gap_with_spin_orbit_eV": 2.21}, "ground_state": {"method": "r²SCAN+rVV10", "program": "dft", "energy_above_hull_meV_per_atom": 0, "band_gap_eV": 1.03, "magnetic_order": "none"}, "notes_on_the_results": {"notes": ["The gap with spin–orbit coupling is HSE06's, less the 0.07 eV that the coupling takes from the gap in r²SCAN on this structure."]}, "run_times": {"this_property": ["HSE06 single point (10 atoms, 4×4×4 k-mesh): 10 s on 16 vCPUs (AMD EPYC).", "r²SCAN single point, 2 runs (10 atoms): 5 s (4×4×4 k-mesh) and 6 s (6×6×6 k-mesh) on 4 vCPUs (Intel Xeon).", "r²SCAN single point with band energies, 2 runs (10 atoms, 4×4×4 k-mesh): 6 s (bands at 3 k-points) and 8 s (bands at 20 k-points) on 4 vCPUs (Intel Xeon).", "r²SCAN+SOC single point with band energies (10 atoms, 4×4×4 k-mesh, with a search for the band edges over many further k-points): 12 s on 16 vCPUs (Intel Xeon).", "Together these used 7.5 vCPU-minutes.", "Of these, the runs added for a study of the band edges with spin–orbit coupling (methods run: r²SCAN, r²SCAN+SOC) used 4.9 vCPU-minutes.", "A calculation may also rest on runs that weren't added for it."]}}